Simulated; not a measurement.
{"formula": "Ba4Ag2Ga", "space_group": "R-3m", "property": "orbital make-up of the electronic states", "method": {"name": "r²SCAN, with Löwdin's projections of the states", "program": "our DFT code", "known_error": "In our tests on 61 crystals, our DFT code and VASP agreed within 0.05 eV on a centre and 1 point on a share nine times in ten, but another choice of orbitals often changes a share by 10 to 60% of itself, and typically moves a centre by 0.1 eV, or by 0.3 for an early metal's d and 0.7 for a metal's p."}, "notes": ["Our DFT code projects the states on free atoms' orbitals, made orthogonal by Löwdin's method, and our own script averages over energy, so counts and shares are approximate.", "A shell's centre is the mean energy of the middle 80% of its filled states, over all its element's atoms, and its marks are the means around their 10% and 90% points. Its count includes its share of the bonds, so a formally empty shell has one too.", "Energies are from the Fermi level, and states are counted down to −12 eV, or −17 for Ba 5p, Ga 4s and Ga 4p. A shell may have gaps between its marks, so its centre is a mean and needn't be a level. Weight in a distant band can pull a mark far out, and the centre too.", "Densities of states are of both spins, and are converged to about 5%, except beside narrow peaks and in dips. Those at the Fermi level are averaged over about 0.1 eV, so beside a steep edge they take in its tail.", "The rest of the states lies in shells that aren't named, such as most elements' outer s, or in no orbital, as between the atoms. Most metals' empty p shells aren't projected on, so their neighbours' counts and shares take in part of that weight.", "The empty d shell of Ba is projected on for the shares, and not for the counts.", "The d shell of Ba is wide enough to take in part of the neighbours' states, so its weight at the Fermi level can be too high.", "These states are calculated without spin–orbit coupling, which would split Ba 5p."], "caution": "The crystal's structure or ground state is in some doubt; see the notes after the results.", "structure": {"cell": {"a": 5.793, "c": 28.12}, "sites": [["Ba", "6c", 0, 0, 0.1217], ["Ba", "6c", 0, 0, 0.3719], ["Ag", "6c", 0, 0, 0.2493], ["Ga", "3a", 0, 0, 0]], "relaxed_in": "r²SCAN", "starting_structure": "a calculated one from the Alexandria database"}, "values": {"filled_shells": {"Ba 5p": {"electrons_per_atom": 6.0, "centre_eV": -14.34, "lower_mark_eV": -14.7, "upper_mark_eV": -13.9}, "Ag 4d": {"electrons_per_atom": 9.9, "centre_eV": -4.77, "lower_mark_eV": -4.8, "upper_mark_eV": -4.7}, "Ga 4s": {"electrons_per_atom": 1.7, "centre_eV": -5.45, "lower_mark_eV": -5.8, "upper_mark_eV": -3.8}, "Ga 4p": {"electrons_per_atom": 3.3, "centre_eV": -0.71, "lower_mark_eV": -4.2, "upper_mark_eV": -0.1}}, "states_at_the_fermi_level_per_eV_per_atom": 0.65, "mean_states_per_eV_per_atom_in_ranges_from_the_fermi_level": {"−1.5 to 0 eV": 0.66, "−0.3 to 0 eV": 0.87, "0 to 0.3 eV": 0.53, "0 to 1.5 eV": 0.97}, "shares_at_the_fermi_level_percent": {"Ba 5d": 52, "Ga 4p": 30, "Ag 4d": 1, "the rest": 17}, "states_at_the_fermi_level_per_eV_per_atom_of_its_element": {"Ba 5d": 0.58, "Ag 4d": 0.029, "Ga 4s": 0.017, "Ga 4p": 1.34}}, "ground_state": {"method": "r²SCAN", "program": "our DFT code", "energy_above_hull_meV_per_atom": 40, "magnetic_order": "ferromagnetic", "kind_of_order_is_decided_in_this_method": false}, "notes_on_the_results": {"notes": ["Within 1.5 eV of the Fermi level the density of states, per eV and atom and averaged over about 0.1 eV, is highest (1.51) at +1.10 eV. Within 1.5 eV of the Fermi level it is lowest (0.055) at the lower end of that range.", "The remaining notes are on the crystal's structure and ground state.", "DFT often gives a metal weak moments that the real one lacks, so this one's may not be real."]}, "run_times": {"this_property": ["Our DFT code, r²SCAN single point with density of states, 4 runs (7 atoms, 13×13×13 k-mesh for the density of states, spin-polarised): from 62 s (7×7×7 k-mesh) to 2.3 min (11×11×11 k-mesh) on 16 vCPUs (AMD EPYC), summing to 6.5 min.", "Of these, the runs added for the analysis of the shells (methods run: r²SCAN) used 50 vCPU-minutes.", "Of these, the runs added for the analysis of the Fermi level (methods run: r²SCAN) used 54 vCPU-minutes.", "A calculation may also rest on runs that weren't added for it."]}}